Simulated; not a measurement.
{"material": "amorphous SiO₂/largely crystalline HfO₂ with an oxide layer of 50% Lu and 50% Nb, at 3.6×10¹⁴ cations/cm²", "family": "thinner and thicker dipole layers between amorphous silica and largely crystalline hafnia", "design": {"dopant": "Lu", "codopant": "Nb", "share": 50, "cations": 4}, "added_cations_1e14_per_cm2": {"Lu": 1.81, "Nb": 1.81}, "method": "Learned potentials made this structure. NEP89 quenched the two films, and PET-MAD relaxed them, and then, with every mass set to 25 u, melted the middle of the stack at 5000 K, held it at 3200 K for 4.5 ps, cooled it to 1400 K in 9 ps and then to 100 K, and relaxed it. r²SCAN at 500 eV (PAW, Γ point, dipole correction) then relaxed it for up to 12 steps, towards 0.12 eV/Å. Atoms tagged 0 stayed where the potentials put them, and those tagged 2 moved as one body. The undoped stacks' and crystalline oxides' values were calculated beforehand in the DFT code, with the same PAW files. A threshold shift is the vacuum step of a blank, which is the same stack with a layer of HfO₂, less this stack's. The blank's layer has as many cations as this one. What HSE06 adds to the blank is taken from a blank with eight. No cell was tested for whether bonds still join the silica to the hafnia.", "check_against_measurements": "At this dose the method failed its check. With La, Al and Y, mean shifts from the blank were 0.165 V off, where predicting no shift gives 0.166, though the three came out in the measured order. From the stack with no layer, which wasn't the check's zero, they were 0.05 V off. The measured values were interpolated or scaled from other doses, and the other elements and quantities are unchecked at this one. No measured shift was compared for Lu. No measured shift was compared for Nb.", "limits": "There is no silicon channel, gate metal or fixed charge, and the layer was put at the interface by hand. The potentials have no explicit long-range electrostatics. PET-MAD's energies favour large dipoles more than r²SCAN's do, so it probably exaggerates differences between layers. The slab's free faces can set its gap. The melt's height is fixed by an assumed volume for each oxide, which the added thickness mostly repeats.", "note": "This is one small glass. Its step scatters from glass to glass by 0.6 to 1.2 V, depending on the layer, so only the mean of many is a prediction. A state's shares are as the DFT code divides it among the atoms, and another division would give other shares.", "zero_of_the_shifts": "The blank only adds HfO₂ to HfO₂, which should shift nothing, yet its vacuum step lies 0.21 ± 0.05 V from that of the stack with no layer, for an unknown cause. So the zero of these shifts is unsure by about that much, and those from the blank were mostly more negative than the measured ones. This layer's mean shift is negative from the blank and positive from the stack with no layer, so the calculation doesn't show which way it moves a threshold.", "threshold_shift_of_all_cells_V": {"mean": -0.045, "standard_error": 0.076, "cells": 127, "mean_from_the_stack_with_no_layer": 0.175}, "r2SCAN": {"vacuum_step_hafnia_less_silica_eV": -0.953, "slab_gap_eV": 3.767, "highest_filled_state_shares": {"O": 0.88, "Si": 0.01, "Hf": 0.01, "Lu": 0.1, "Nb": 0.0}, "lowest_empty_state_shares": {"O": 0.34, "Si": 0.01, "Hf": 0.05, "Lu": 0.01, "Nb": 0.59}, "threshold_shift_V": -0.707, "largest_force_left_eV_per_angstrom": 0.085, "dopants": {"Lu": {"effective_coordination_number": 5.52, "oxygen_bond_angstrom": 2.259, "share_of_its_oxygens_on_Si": 0.27, "share_of_its_oxygens_on_Hf": 0.82}, "Nb": {"effective_coordination_number": 5.15, "oxygen_bond_angstrom": 1.947, "share_of_its_oxygens_on_Si": 0.27, "share_of_its_oxygens_on_Hf": 0.73}}, "Si_O_Si_bridges": 44, "oxygens_on_one_Si": 8, "O_O_bonds": 0}, "structure_from_the_learned_potentials": {"cell_angstrom": [10.5, 10.5, 28.0], "elements": "O Si O O O O Si O O O Si O O O Si O O Si O Si O Si O O O Si O Si Si O Si Si O O O O Si O O O O O Si O O O O O Si Si Si Si O O O O O O O O Si O O Si Si Si O O Si O Si O O Hf O Hf Hf Hf Hf O Hf O Hf Hf O O Hf O Hf O Hf O Hf O O Hf O O O Hf O Hf O O O O O O O O O O Hf O O O O O O O O O O O Hf Hf Hf O Hf O O Hf O O O O Hf O Hf O Hf O O O O Lu O O O Nb O Nb Lu O O O", "tags": "010100001001101001000101011101000010001111011110110101011011111010010011112211221221121212112222111112212221122121222111122212211112121112222121111111111111", "positions_angstrom": [[2.121, 7.28, 5.432], [5.582, 9.192, 9.883], [10.264, 1.556, 8.168], [2.368, 9.486, 16.678], [2.691, 8.242, 7.922], [8.355, 8.876, 6.987], [4.831, 10.38, 6.316], [0.05, 10.174, 6.207], [2.173, 8.927, 12.202], [6.27, 8.581, 8.555], [0.687, 0.964, 6.944], [3.969, 8.955, 10.094], [1.478, 2.724, 10.062], [10.127, 7.461, 5.804], [2.911, 8.121, 11.011], [0.096, 8.623, 8.219], [5.405, 4.219, 6.582], [6.16, 4.766, 10.094], [1.073, 3.748, 7.772], [0.381, 2.865, 8.927], [3.674, 9.359, 5.738], [7.779, 2.581, 12.984], [3.021, 3.514, 5.909], [6.0, 7.555, 13.372], [0.8, 4.905, 5.449], [5.656, 2.675, 15.286], [2.796, 0.389, 13.69], [1.497, 10.182, 12.983], [0.868, 6.426, 6.016], [5.877, 3.116, 10.343], [1.425, 3.586, 6.197], [3.498, 0.993, 8.539], [4.831, 1.484, 5.842], [4.603, 10.494, 7.909], [5.958, 0.279, 10.101], [6.742, 6.724, 6.825], [9.913, 8.779, 6.757], [4.023, 2.496, 8.141], [3.198, 0.93, 10.126], [2.78, 2.556, 12.287], [9.23, 6.906, 13.533], [8.327, 3.86, 12.181], [6.857, 8.356, 7.069], [5.737, 5.54, 11.461], [1.328, 6.66, 13.818], [9.691, 3.591, 9.748], [7.761, 5.108, 9.999], [1.055, 6.288, 7.635], [3.72, 1.658, 13.269], [9.046, 4.548, 10.895], [1.317, 7.613, 8.525], [10.473, 5.956, 13.222], [0.813, 2.128, 5.794], [7.556, 9.659, 15.084], [2.126, 0.716, 7.686], [3.845, 7.122, 11.885], [4.937, 1.29, 12.272], [6.137, 9.443, 6.073], [7.409, 1.519, 11.828], [1.723, 7.463, 10.094], [5.481, 7.067, 11.919], [8.92, 1.986, 13.952], [9.318, 1.57, 16.806], [5.452, 5.758, 7.196], [5.987, 1.594, 11.065], [3.242, 7.932, 6.404], [4.287, 6.706, 6.589], [6.195, 8.197, 11.006], [4.372, 2.923, 6.598], [5.309, 5.519, 8.802], [2.106, 1.71, 11.085], [10.214, 5.456, 11.618], [7.441, 7.16, 15.772], [8.107, 5.621, 16.954], [2.611, 3.283, 20.546], [4.362, 4.697, 21.032], [4.235, 5.677, 17.047], [9.417, 2.865, 18.484], [4.361, 9.944, 21.046], [6.116, 5.809, 20.752], [6.227, 7.814, 18.59], [9.61, 3.279, 20.55], [0.861, 4.694, 21.032], [2.521, 8.349, 18.429], [0.772, 1.914, 18.49], [2.611, 0.557, 20.75], [9.706, 8.315, 18.46], [4.36, 8.57, 22.518], [0.828, 0.608, 16.929], [7.857, 3.322, 22.505], [4.267, 0.173, 17.036], [4.575, 1.84, 18.47], [9.612, 2.028, 22.134], [2.61, 8.531, 20.562], [4.358, 3.325, 22.503], [0.862, 9.943, 21.046], [2.709, 1.436, 16.998], [8.112, 7.072, 18.644], [0.586, 9.591, 14.167], [0.951, 5.625, 17.432], [4.608, 6.915, 15.499], [7.863, 4.695, 21.036], [0.861, 6.129, 22.563], [7.988, 9.663, 18.866], [4.362, 0.886, 22.562], [6.108, 3.285, 20.548], [6.109, 8.532, 20.562], [9.653, 9.59, 16.835], [7.938, 4.347, 18.791], [0.862, 0.885, 22.564], [0.864, 3.323, 22.503], [6.509, 2.941, 13.936], [2.612, 7.276, 22.142], [10.378, 4.529, 14.125], [7.867, 6.129, 22.566], [9.611, 0.552, 20.755], [6.113, 0.557, 20.752], [2.571, 4.372, 16.972], [0.983, 4.408, 19.014], [5.363, 3.822, 16.42], [0.861, 9.713, 18.861], [9.613, 5.807, 20.748], [9.61, 8.528, 20.561], [4.361, 6.13, 22.562], [6.032, 3.172, 18.386], [7.86, 9.942, 21.048], [6.112, 2.033, 22.133], [0.871, 7.122, 18.822], [2.675, 2.948, 18.422], [7.576, 1.808, 18.495], [0.766, 2.049, 15.431], [2.612, 2.033, 22.132], [6.094, 9.232, 17.174], [2.61, 5.809, 20.747], [8.006, 3.96, 15.822], [2.402, 6.912, 16.763], [7.781, 0.192, 17.088], [7.862, 0.884, 22.568], [9.613, 7.275, 22.142], [0.862, 8.57, 22.518], [6.113, 7.278, 22.143], [4.077, 9.748, 18.815], [7.857, 8.569, 22.519], [9.874, 6.862, 16.712], [6.183, 5.933, 17.638], [9.355, 8.355, 14.954], [4.332, 4.376, 18.898], [6.072, 1.366, 16.24], [4.245, 7.158, 18.53], [6.086, 8.358, 15.069], [10.026, 4.208, 17.014], [9.781, 3.138, 15.201], [2.718, 7.971, 14.892], [4.547, 9.51, 15.198], [4.188, 2.326, 14.649], [1.025, 0.698, 11.785]]}, "structure_after_r2SCAN": {"cell_angstrom": [10.5, 10.5, 28.0], "elements": "O Si O O O O Si O O O Si O O O Si O O Si O Si O Si O O O Si O Si Si O Si Si O O O O Si O O O O O Si O O O O O Si Si Si Si O O O O O O O O Si O O Si Si Si O O Si O Si O O Hf O Hf Hf Hf Hf O Hf O Hf Hf O O Hf O Hf O Hf O Hf O O Hf O O O Hf O Hf O O O O O O O O O O Hf O O O O O O O O O O O Hf Hf Hf O Hf O O Hf O O O O Hf O Hf O Hf O O O O Lu O O O Nb O Nb Lu O O O", "tags": "010100001001101001000101011101000010001111011110110101011011111010010011112211221221121212112222111112212221122121222111122212211112121112222121111111111111", "positions_angstrom": [[2.121, 7.28, 5.432], [5.59, 9.215, 9.861], [10.264, 1.556, 8.168], [2.776, 9.098, 16.404], [2.691, 8.242, 7.922], [8.355, 8.876, 6.987], [4.831, 10.38, 6.316], [0.05, 10.174, 6.207], [2.014, 8.957, 12.043], [6.27, 8.581, 8.555], [0.687, 0.964, 6.944], [3.983, 8.96, 10.094], [1.43, 2.772, 10.118], [10.127, 7.461, 5.804], [2.924, 8.139, 11.016], [0.096, 8.623, 8.219], [5.405, 4.219, 6.582], [6.178, 4.783, 10.043], [1.073, 3.748, 7.772], [0.381, 2.865, 8.927], [3.674, 9.359, 5.738], [8.076, 2.45, 12.744], [3.021, 3.514, 5.909], [6.368, 7.27, 13.232], [0.8, 4.905, 5.449], [5.993, 2.356, 15.109], [3.122, 0.285, 13.468], [1.671, 10.233, 12.964], [0.868, 6.426, 6.016], [5.993, 3.132, 10.214], [1.425, 3.586, 6.197], [3.498, 0.993, 8.539], [4.831, 1.484, 5.842], [4.603, 10.494, 7.909], [6.006, 0.288, 9.972], [6.742, 6.724, 6.825], [9.913, 8.779, 6.757], [4.023, 2.496, 8.141], [3.181, 0.95, 10.119], [2.969, 2.591, 12.247], [9.276, 6.596, 13.438], [8.445, 3.866, 12.079], [6.857, 8.356, 7.069], [5.595, 5.533, 11.358], [1.333, 6.77, 13.661], [9.631, 3.616, 9.614], [7.758, 5.218, 9.999], [1.055, 6.288, 7.635], [3.955, 1.638, 13.127], [9.083, 4.596, 10.78], [1.317, 7.613, 8.525], [10.618, 5.848, 13.012], [0.813, 2.128, 5.794], [7.985, 9.391, 14.829], [2.126, 0.716, 7.686], [3.915, 7.318, 12.077], [5.162, 1.329, 12.12], [6.137, 9.443, 6.073], [7.651, 1.498, 11.513], [1.808, 7.391, 10.071], [5.55, 7.056, 11.878], [9.34, 1.844, 13.527], [9.659, 1.3, 16.379], [5.452, 5.758, 7.196], [6.166, 1.614, 10.894], [3.242, 7.932, 6.404], [4.287, 6.706, 6.589], [6.206, 8.232, 10.993], [4.372, 2.923, 6.598], [5.309, 5.519, 8.802], [2.157, 1.782, 11.103], [10.329, 5.477, 11.389], [7.861, 7.008, 15.752], [8.504, 5.299, 16.738], [3.007, 2.801, 20.287], [4.758, 4.215, 20.773], [4.668, 5.323, 16.865], [9.871, 2.468, 18.175], [4.757, 9.462, 20.786], [6.512, 5.327, 20.493], [6.696, 7.464, 18.308], [10.006, 2.798, 20.291], [1.257, 4.213, 20.773], [2.906, 7.944, 18.189], [1.138, 1.446, 18.088], [3.007, 0.075, 20.49], [10.13, 7.913, 18.225], [4.756, 8.089, 22.258], [1.191, 0.327, 16.333], [8.253, 2.84, 22.246], [4.624, -0.21, 16.81], [4.913, 1.411, 18.215], [10.008, 1.547, 21.875], [3.007, 8.049, 20.303], [4.754, 2.843, 22.244], [1.258, 9.461, 20.786], [3.085, 1.078, 16.637], [8.554, 6.634, 18.468], [0.858, 9.733, 14.271], [1.358, 5.223, 17.198], [5.034, 6.636, 15.34], [8.259, 4.213, 20.776], [1.257, 5.647, 22.304], [8.333, 9.178, 18.591], [4.758, 0.404, 22.303], [6.504, 2.803, 20.289], [6.505, 8.05, 20.303], [10.049, 9.292, 16.654], [8.304, 3.901, 18.466], [1.258, 0.403, 22.305], [1.26, 2.842, 22.244], [6.86, 2.601, 13.789], [3.008, 6.794, 21.882], [10.843, 4.37, 13.764], [8.263, 5.647, 22.307], [10.007, 0.07, 20.495], [6.51, 0.076, 20.493], [3.0, 3.992, 16.764], [1.328, 3.901, 18.733], [5.877, 3.5, 16.26], [1.269, 9.196, 18.676], [10.009, 5.325, 20.489], [10.006, 8.047, 20.302], [4.757, 5.648, 22.302], [6.426, 2.691, 18.177], [8.256, 9.461, 20.788], [6.508, 1.551, 21.874], [1.285, 6.644, 18.602], [3.031, 2.508, 18.141], [8.026, 1.363, 18.244], [1.188, 1.914, 15.075], [3.008, 1.552, 21.872], [6.441, 8.964, 16.923], [3.006, 5.327, 20.488], [8.49, 3.875, 15.317], [2.798, 6.513, 16.505], [8.196, -0.166, 16.831], [8.258, 0.402, 22.308], [10.009, 6.793, 21.882], [1.258, 8.088, 22.258], [6.509, 6.796, 21.884], [4.436, 9.342, 18.57], [8.253, 8.087, 22.26], [10.3, 6.521, 16.485], [6.601, 5.613, 17.399], [9.828, 8.035, 14.789], [4.763, 3.948, 18.651], [6.406, 1.031, 16.013], [4.665, 6.786, 18.306], [6.516, 8.111, 14.901], [10.395, 3.865, 16.733], [10.158, 2.981, 14.82], [3.183, 7.666, 14.707], [4.932, 9.217, 14.901], [4.485, 2.227, 14.513], [1.105, 0.819, 11.888]]}, "run_times": ["melt and quench of 2 cells with the learned potential PET-MAD, 64 runs (156 atoms): 2,317 to 8,830 s each on 4 vCPUs (AMD EPYC, Intel Xeon).", "r²SCAN relaxation, 128 runs (156 atoms): 82 to 700 s each on 16 vCPUs (AMD EPYC, Intel Xeon).", "HSE06 single point, 4 runs (156 atoms): 394 to 645 s each on 16 vCPUs (AMD EPYC, Intel Xeon)."]}